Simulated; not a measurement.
{"formula": "Tl3Bi2MnSe6", "space_group": "C2/m", "property": "orbital make-up of the electronic states", "method": {"name": "r²SCAN+rVV10, with Löwdin's projections of the states", "program": "our DFT code", "known_error": "In our tests on 61 crystals, our DFT code and VASP agreed within 0.05 eV on a centre and 1 point on a share nine times in ten, but another choice of orbitals often changes a share by 10 to 60% of itself, and typically moves a centre by 0.1 eV, or by 0.3 for an early metal's d and 0.7 for a metal's p."}, "notes": ["Our DFT code projects the states on free atoms' orbitals, made orthogonal by Löwdin's method, and our own script averages over energy, so counts and shares are approximate.", "A shell's centre is the mean energy of the middle 80% of its filled states, over all its element's atoms, and its marks are the means around their 10% and 90% points. Its count includes its share of the bonds, so a formally empty shell has one too.", "Energies are from the Fermi level, and states are counted down to −12 eV, or −17 for Tl 6s, Tl 6p, Bi 6s, Bi 6p and Se 4p. A shell may have gaps between its marks, so its centre is a mean and needn't be a level. Weight in a distant band can pull a mark far out, and the centre too.", "Densities of states are of both spins, and are converged to about 5%, except beside narrow peaks and in dips. Those at the Fermi level are averaged over about 0.1 eV, so beside a steep edge they take in its tail.", "The rest of the states lies in shells that aren't named, such as most elements' outer s, or in no orbital, as between the atoms. Most metals' empty p shells aren't projected on, so their neighbours' counts and shares take in part of that weight.", "These states are calculated without spin–orbit coupling, which would split Bi 6p, Se 4p and Tl 6p.", "The remaining notes are on the crystal's structure and ground state.", "Without a U, r²SCAN+rVV10 can turn an insulating sulfide or selenide with moments into a metal, as r²SCAN did GaV₄S₈ in our tests, though most such metals had no gap in HSE06 either.", "r²SCAN+rVV10 can give a metal moments that are too large, or that the real one lacks, and can choose the wrong order."], "values": {"filled_shells": {"Tl 6s": {"electrons_per_atom": 1.8, "centre_eV": -4.76, "lower_mark_eV": -6.2, "upper_mark_eV": -0.9}, "Tl 6p": {"electrons_per_atom": 1.1, "centre_eV": null, "lower_mark_eV": null, "upper_mark_eV": -1.0}, "Bi 6s": {"electrons_per_atom": 2.0, "centre_eV": -10.4, "lower_mark_eV": -13.8, "upper_mark_eV": -3.7}, "Bi 6p": {"electrons_per_atom": 2.3, "centre_eV": null, "lower_mark_eV": null, "upper_mark_eV": -1.9}, "Mn 3d": {"electrons_per_atom": 5.3, "centre_eV": -3.14, "lower_mark_eV": -4.0, "upper_mark_eV": -1.3}, "Se 4p": {"electrons_per_atom": 4.6, "centre_eV": -2.52, "lower_mark_eV": -5.2, "upper_mark_eV": -0.7}}, "states_at_the_fermi_level_per_eV_per_atom": 0.31, "mean_states_per_eV_per_atom_in_ranges_from_the_fermi_level": {"−1.5 to 0 eV": 0.57, "−0.3 to 0 eV": 0.34, "0 to 0.3 eV": 0.25, "0 to 1.5 eV": 0.072}, "shares_at_the_fermi_level_percent": {"Se 4p": 63, "Mn 3d": 14, "Tl 6s": 11, "Tl 6p": 4, "Bi 6p": 3, "Bi 6s": 2, "the rest": 3}, "states_at_the_fermi_level_per_eV_per_atom_of_its_element": {"Tl 6s": 0.14, "Tl 6p": 0.055, "Bi 6s": 0.029, "Bi 6p": 0.053, "Mn 3d": 0.52, "Se 4p": 0.4}}, "structure": {"cell": {"a": 7.17, "b": 12.345, "c": 7.768, "beta": 107.93}, "sites": [["Tl", "2a", 0, 0, 0], ["Tl", "4g", 0, 0.323, 0], ["Bi", "4h", 0, 0.1646, 0.5], ["Mn", "2d", 0, 0.5, 0.5], ["Se", "4i", 0.2636, 0, 0.7196], ["Se", "8j", 0.2207, 0.3475, 0.7064]], "relaxed_in": "r²SCAN+rVV10", "starting_structure": "a calculated one from the Alexandria database"}, "ground_state": {"method": "r²SCAN+rVV10", "program": "our DFT code", "energy_above_hull_meV_per_atom": 25, "magnetic_order": "ferromagnetic"}, "notes_on_the_results": {"notes": ["Part of Tl 6p lies far down, among the s bands, which pull its lower mark down to −13.2 eV, and can pull its centre too, which comes out at −4.84 eV, so neither is given as a value.", "Part of Bi 6p lies far down, among the s bands, which pull its lower mark down to −11.0 eV, and can pull its centre too, which comes out at −4.07 eV, so neither is given as a value.", "Within 1.5 eV of the Fermi level the density of states, per eV and atom and averaged over about 0.1 eV, is highest (0.81) at the lower end of that range. Unaveraged, it is under 0.002, as in a gap or a very light band, from about +0.53 to +1.13 eV.", "The remaining notes are on the crystal's structure and ground state.", "The ground state's Fermi level lies about 0.6 eV below a gap of about 0.5 eV, with 1 hole between them for every 12 atoms."]}, "run_times": {"this_property": ["Our DFT code, r²SCAN+rVV10 single point with density of states (12 atoms, 180 k-points, 1,089-point k-mesh for the density of states, spin-polarised): 76 s on 16 vCPUs (AMD EPYC)."]}}